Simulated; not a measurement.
{"formula": "SrTeO3", "space_group": "C2", "property": "Bader charges", "method": {"name": "r²SCAN, with Bader's analysis of the density", "program": "our DFT code", "known_error": "In our tests on over 100 crystals, our DFT code's and VASP's mean charges of an element differed by 0.01 e in the median, and by about 0.3 e at most, in perchlorates, where our DFT code's match a calculation with all the electrons."}, "notes": ["Sites are numbered by element in the order of the structure's list, and are given only where an element's atoms differ by 0.05 e or more.", "A Bader charge is not an oxidation state: in a salt it's usually smaller, and in an alloy it also counts how the atoms share the space.", "Our own script averages the atoms' charges, and gives any maximum of the density on a bond between two like atoms of a non-metal or metalloid to those atoms.", "The values leave out spin–orbit coupling.", "The remaining notes are on the crystal's structure and ground state.", "The gap in r²SCAN is typically 20 to 30% too narrow, by our tests."], "values": {"mean_charges_e": {"Sr": 1.67, "Te": 2.24, "O": -1.3}, "charges_of_unlike_sites_e": {"Te1": 2.23, "Te2": 2.2, "Te3": 2.22, "Te4": 2.23, "Te5": 2.27, "Te6": 2.3, "O1": -1.27, "O2": -1.29, "O3": -1.31, "O4": -1.3, "O5": -1.3, "O6": -1.32, "O7": -1.28, "O8": -1.28, "O9": -1.31, "O10": -1.3, "O11": -1.31, "O12": -1.31, "O13": -1.31, "O14": -1.34, "O15": -1.32, "O16": -1.32, "O17": -1.32, "O18": -1.3}, "mean_basin_volumes_Å3": {"Sr": 17.2, "Te": 22.5, "O": 16.8}}, "structure": {"cell": {"a": 28.215, "b": 5.914, "c": 15.323, "beta": 122.08}, "sites": [["Sr", "2a", 0, 0, 0], ["Sr", "2b", 0, 0.4919, 0.5], ["Sr", "4c", 0.1225, 0.0124, 0.6065], ["Sr", "4c", 0.1228, 0.5389, 0.4174], ["Sr", "4c", 0.1271, 0.5298, 0.1571], ["Sr", "4c", 0.2443, 0.0556, 0.2805], ["Sr", "4c", 0.2471, 0.5631, 0.1111], ["Te", "4c", 0.0069, 0.0303, 0.3493], ["Te", "4c", 0.0212, 0.5263, 0.8523], ["Te", "4c", 0.1132, 0.0389, 0.2773], ["Te", "4c", 0.1471, 0.5556, 0.781], ["Te", "4c", 0.1495, 0.0143, 0.0018], ["Te", "4c", 0.2372, 0.0475, 0.5814], ["O", "4c", 0.0189, 0.2297, 0.8868], ["O", "4c", 0.0437, 0.1339, 0.6178], ["O", "4c", 0.0468, 0.7902, 0.4393], ["O", "4c", 0.0505, 0.6689, 0.9791], ["O", "4c", 0.0549, 0.6074, 0.2143], ["O", "4c", 0.0608, 0.2531, 0.427], ["O", "4c", 0.0859, 0.6351, 0.6547], ["O", "4c", 0.0965, 0.0949, 0.1446], ["O", "4c", 0.1621, 0.2843, 0.3377], ["O", "4c", 0.1679, 0.8157, 0.3155], ["O", "4c", 0.1705, 0.2938, 0.0679], ["O", "4c", 0.176, 0.3026, 0.7522], ["O", "4c", 0.1794, 0.8306, 0.1185], ["O", "4c", 0.1831, 0.8185, 0.5459], ["O", "4c", 0.1925, 0.2946, 0.5705], ["O", "4c", 0.1939, 0.7618, 0.7707], ["O", "4c", 0.2094, 0.953, 0.985], ["O", "4c", 0.233, 0.497, 0.2783]], "relaxed_in": "r²SCAN", "starting_structure": "a measured one from the Crystallography Open Database"}, "ground_state": {"method": "r²SCAN", "program": "our DFT code", "energy_above_hull_meV_per_atom": 0, "magnetic_order": "none"}, "run_times": {"this_property": ["Our DFT code, r²SCAN single point with Bader charges (60 atoms, 40 k-points): 84 s on 16 vCPUs (AMD EPYC)."]}}